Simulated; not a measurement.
{"formula": "Ag2GaAl2", "space_group": "P-3m1", "property": "optical response and colour of a metal", "method": {"name": "r²SCAN", "program": "dft", "known_error": "In our tests on 21 metals, its reflectance near 633 nm missed the measured one by 4 percentage points in the median, but by 19 to 28 in copper, TiN and AuAl₂, and in an earlier test by 38 in VN."}, "notes": ["The spectrum is that of independent particles, without local fields or spin–orbit coupling. The free electrons' damping isn't calculated, but taken as 0.1 eV. The transitions between bands are smeared by 0.1 eV, and their lifetimes, which would smooth peaks and dips, are left out.", "A reflectance is a flat surface's at normal incidence, and the colour is that of its mirror reflection in daylight. They and ε are means over polarisations. The film is free-standing and has that mean ε, and the sunlight is AM1.5G. The sphere is far smaller than the wavelength, and a value for a range is a mean over photon energy.", "r²SCAN puts the filled d bands of Ag too high, so any transitions from them begin too low, in a true metal by some tenths of an eV.", "The lowest plasmon is taken as the first energy at which ε₁ rises through zero with an ε₂ under 2, or under 5 if that zero is sharp. The strongest peak of energy loss can lie far higher. Over 8 eV ε₁ often grazes zero, so the plasmon can be many eV wide, and another zero could have counted. Its energy hasn't been tested against measurement."], "structure": {"cell": {"a": 2.941, "c": 11.144}, "sites": [["Ag", "2d", "1/3", "2/3", 0.2064], ["Ga", "1a", 0, 0, 0], ["Al", "2d", "1/3", "2/3", 0.5969]], "relaxed_in": "r²SCAN", "starting_structure": "a calculated one from the Alexandria database"}, "values": {"unscreened_plasma_energy_of_free_electrons_eV": 7.13, "least_unscreened_plasma_energy_over_polarisations_eV": 5.79, "polarisation_of_plasmon_and_onset": "across c", "lowest_plasmon_eV": 12.21, "interband_onset_eV": null, "reflectance_percent": {"450 nm": 85, "550 nm": 87, "633 nm": 86, "650 nm": 86}, "permittivity_at_633_nm": {"ε1": -38, "ε2": 25}, "interband_ε2": {"0.5 eV": 189, "0.75 eV": 145, "1 eV": 85, "1.25 eV": 58, "1.5 eV": 40, "2 eV": 22, "3 eV": 6.8, "5 eV": 2.1}, "plasmonic_quality_−ε1/ε2_at_633_nm": 1.5, "colour_CIELAB": {"L*": 95, "a*": -1, "b*": 1, "C*": 1}, "sunlight_absorbed_by_an_opaque_piece_percent": 14, "daylight_through_a_10_nm_film_percent": 13, "width_of_hyperbolic_range_eV": 0.0, "absorption_of_a_small_sphere_in_water_um2_per_um3": {"400 to 700 nm": 5.1, "700 to 1350 nm": 1.2}, "mean_interband_ε2_from_800_to_2500_nm": 97}, "ground_state": {"method": "r²SCAN", "program": "dft", "energy_above_hull_meV_per_atom": 78, "magnetic_order": "none"}, "notes_on_the_results": {"notes": ["The free electrons' plasma energy is 7.13 eV (7.7 across c and 5.8 along c). The plasmon is given for light polarised across c, where the crystal conducts best. With the transitions between bands, the lowest plasmon lies at 12.21 eV, where that polarisation's ε₁ rises through zero and ε₂, with the free electrons' part, is 0.98.", "Up to 8 eV, the mean ε₂ of the transitions between bands has a local peak of 2.9 at 6.2 eV. For light polarised across c, the ε₂ of the transitions between bands is already over 1 at 0.3 eV, the lowest energy that is looked at, so no onset is given. A clear window, in which it stays under 1 just above the plasmon, is looked for only where the plasmon lies under 5 eV.", "At 633 nm, by axis, ε is −40 + 16i across c and −33 + 41i along c. Depending on the polarisation, it reflects 89% across c and 79% along c, a contrast of 10 points.", "The absorption of a small sphere of it in water has no strong, clear peak between 0.5 and 5 eV, but rises to 226 μm² per μm³ by 5 eV. The sphere's plasmon needs ε₁ near −3.5 and a small ε₂.", "From 1.08 eV to 1.17 eV, ε₁ is negative for one polarisation and positive for another. But to count as hyperbolic it has to be larger in size than ε₂ in both, and no such range is 0.05 eV wide. Within that stretch it comes nearest at 1.12 eV, where ε is −111 + 71i across c and 1.4 + 72i along c."]}, "run_times": {"this_property": ["r²SCAN single point with independent-particle optics (5 atoms, 900 k-points, 56 bands, k·p interpolation between the k-points): 2.0 min on 4 vCPUs (Intel Xeon)."]}}